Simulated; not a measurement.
{"series": "A free film of monoclinic (P2₁/c) Hf0.5Zr0.5O2 with (110) faces, 8 layers of cations thick, at its crystal's own lattice, with n × (H2O taken up) on each face of the cell", "what_changes": "the number n", "about": "These values are gathered from the members' own records, and the series may have further members that aren't given here. A pair of members is compared in the methods that have both. The methods disagree on it if two put it in opposite orders, each by more than any stated margin, and it's otherwise too close to tell if one is within that margin. Signs are counted likewise. A percentage is null where the mean size is within the margin. Agreement between methods doesn't show that they're right.", "quantities": [{"quantity": "the mean surface energy of its two faces, against free H2O at 0 K, in J/m²", "methods_and_checks": ["Single points, in VASP unless another code is named, on r²SCAN+rVV10 structures that the learned potential PET-MAD searched, at 0 K with static nuclei. One-shot HSE06 is HSE06's energy and levels on r²SCAN+rVV10's orbitals, without self-consistency. r²SCAN+rVV10's adsorption energies of water, with no vibrations, against 10 heats measured on oxides' powders: 39% off on average (our mark is 25%), and 10 are too large in size; the changes between them are 59% off (mark 50%), and 26 of 33 go the right way. This missed our marks. r²SCAN+rVV10's adsorption energies of water and ammonia, with no vibrations, against 6 from thermal desorption off single faces of TiO2 and MgO: 24% off on average (our mark is 25%), and 5 are too large in size; the changes between them are 40% off (mark 50%), and 6 of 6 go the right way. This met our marks. r²SCAN+rVV10's surface energies with water, against 7 measured on powders: 62% off on average (our mark is 25%), and 0 are too large in size; the changes between them are 92% off (mark 50%), and 13 of 17 go the right way. This missed our marks. A search with twice the effort, from another seed, found a lower form, by over 0.02 J/m², in 3 of 34 films with an ending or moved ions that keep their phase. The largest gain was 0.09 J/m², or 8% of their mean surface energy. The records give the forms so found, but a film with no such start may have missed as much."], "members": [{"member": "n = 1", "r²SCAN+rVV10": 0.954, "r²SCAN": 0.782, "PBEsol": 0.689, "LDA": 0.724, "one-shot HSE06": 0.71}, {"member": "n = 2", "r²SCAN+rVV10": 0.297, "r²SCAN": 0.178, "PBEsol": 0.119, "LDA": 0.036, "one-shot HSE06": 0.176}, {"member": "n = 3", "r²SCAN+rVV10": -0.276, "r²SCAN": -0.318, "PBEsol": -0.361, "LDA": -0.647, "one-shot HSE06": -0.209}, {"member": "n = 4", "note": "Some of its molecules are on no cation, and its levels depend on how those are turned, so they aren't compared.", "r²SCAN+rVV10": -0.648, "r²SCAN": -0.634, "PBEsol": -0.703, "LDA": -1.131, "one-shot HSE06": -0.461}, {"member": "n = 5", "note": "Some of its molecules are on no cation, and its levels depend on how those are turned, so they aren't compared.", "r²SCAN+rVV10": -0.907, "r²SCAN": -0.855, "PBEsol": -0.948, "LDA": -1.492, "one-shot HSE06": -0.641}], "agreement": {"margin": 0.02, "all methods": {"on_each_member's_sign": {"agree": 5, "disagree": 0}, "on_each_pair's_order": {"agree": 10, "disagree": 0}}, "r²SCAN against r²SCAN+rVV10": {"on_each_member's_sign": {"agree": 5, "disagree": 0}, "on_each_pair's_order": {"agree": 10, "disagree": 0}, "mean_difference": -0.0534, "mean_absolute_difference_as_percent_of_the_mean_size": 12.9, "mean_absolute_difference_in_changes_between_members_as_percent_of_their_mean_size": 12.4}, "PBEsol against r²SCAN+rVV10": {"on_each_member's_sign": {"agree": 5, "disagree": 0}, "on_each_pair's_order": {"agree": 10, "disagree": 0}, "mean_difference": -0.125, "mean_absolute_difference_as_percent_of_the_mean_size": 20.2, "mean_absolute_difference_in_changes_between_members_as_percent_of_their_mean_size": 12.2}, "LDA against r²SCAN+rVV10": {"on_each_member's_sign": {"agree": 5, "disagree": 0}, "on_each_pair's_order": {"agree": 10, "disagree": 0}, "mean_difference": -0.386, "mean_absolute_difference_as_percent_of_the_mean_size": 62.6, "mean_absolute_difference_in_changes_between_members_as_percent_of_their_mean_size": 20.0}, "one-shot HSE06 against r²SCAN+rVV10": {"on_each_member's_sign": {"agree": 5, "disagree": 0}, "on_each_pair's_order": {"agree": 10, "disagree": 0}, "mean_difference": 0.031, "mean_absolute_difference_as_percent_of_the_mean_size": 28.7, "mean_absolute_difference_in_changes_between_members_as_percent_of_their_mean_size": 28.5}}}, {"quantity": "the film's energy over the compound's usual crystal, against free H2O at 0 K, in meV per cation", "methods_and_checks": ["Single points, in VASP unless another code is named, on r²SCAN+rVV10 structures that the learned potential PET-MAD searched, at 0 K with static nuclei. One-shot HSE06 is HSE06's energy and levels on r²SCAN+rVV10's orbitals, without self-consistency. r²SCAN+rVV10's adsorption energies of water, with no vibrations, against 10 heats measured on oxides' powders: 39% off on average (our mark is 25%), and 10 are too large in size; the changes between them are 59% off (mark 50%), and 26 of 33 go the right way. This missed our marks. r²SCAN+rVV10's adsorption energies of water and ammonia, with no vibrations, against 6 from thermal desorption off single faces of TiO2 and MgO: 24% off on average (our mark is 25%), and 5 are too large in size; the changes between them are 40% off (mark 50%), and 6 of 6 go the right way. This met our marks. r²SCAN+rVV10's surface energies with water, against 7 measured on powders: 62% off on average (our mark is 25%), and 0 are too large in size; the changes between them are 92% off (mark 50%), and 13 of 17 go the right way. This missed our marks. A search with twice the effort, from another seed, found a lower form, by over 0.02 J/m², in 3 of 34 films with an ending or moved ions that keep their phase. The largest gain was 0.09 J/m², or 8% of their mean surface energy. The records give the forms so found, but a film with no such start may have missed as much."], "members": [{"member": "n = 1", "r²SCAN+rVV10": 284.7, "r²SCAN": 233.3, "PBEsol": 205.5, "LDA": 216.0, "one-shot HSE06": 211.6}, {"member": "n = 2", "r²SCAN+rVV10": 88.9, "r²SCAN": 53.4, "PBEsol": 35.6, "LDA": 11.1, "one-shot HSE06": 52.6}, {"member": "n = 3", "r²SCAN+rVV10": -81.8, "r²SCAN": -94.6, "PBEsol": -107.5, "LDA": -192.6, "one-shot HSE06": -62.2}, {"member": "n = 4", "note": "Some of its molecules are on no cation, and its levels depend on how those are turned, so they aren't compared.", "r²SCAN+rVV10": -192.6, "r²SCAN": -188.7, "PBEsol": -209.5, "LDA": -336.8, "one-shot HSE06": -137.4}, {"member": "n = 5", "note": "Some of its molecules are on no cation, and its levels depend on how those are turned, so they aren't compared.", "r²SCAN+rVV10": -269.8, "r²SCAN": -254.6, "PBEsol": -282.3, "LDA": -444.4, "one-shot HSE06": -190.9}], "agreement": {"margin": 3.0, "all methods": {"on_each_member's_sign": {"agree": 5, "disagree": 0}, "on_each_pair's_order": {"agree": 10, "disagree": 0}}, "r²SCAN against r²SCAN+rVV10": {"on_each_member's_sign": {"agree": 5, "disagree": 0}, "on_each_pair's_order": {"agree": 10, "disagree": 0}, "mean_difference": -16.1, "mean_absolute_difference_as_percent_of_the_mean_size": 12.9, "mean_absolute_difference_in_changes_between_members_as_percent_of_their_mean_size": 12.4}, "PBEsol against r²SCAN+rVV10": {"on_each_member's_sign": {"agree": 5, "disagree": 0}, "on_each_pair's_order": {"agree": 10, "disagree": 0}, "mean_difference": -37.5, "mean_absolute_difference_as_percent_of_the_mean_size": 20.4, "mean_absolute_difference_in_changes_between_members_as_percent_of_their_mean_size": 12.2}, "LDA against r²SCAN+rVV10": {"on_each_member's_sign": {"agree": 5, "disagree": 0}, "on_each_pair's_order": {"agree": 10, "disagree": 0}, "mean_difference": -115.0, "mean_absolute_difference_as_percent_of_the_mean_size": 62.8, "mean_absolute_difference_in_changes_between_members_as_percent_of_their_mean_size": 20.0}, "one-shot HSE06 against r²SCAN+rVV10": {"on_each_member's_sign": {"agree": 5, "disagree": 0}, "on_each_pair's_order": {"agree": 10, "disagree": 0}, "mean_difference": 8.86, "mean_absolute_difference_as_percent_of_the_mean_size": 28.7, "mean_absolute_difference_in_changes_between_members_as_percent_of_their_mean_size": 28.4}}}, {"quantity": "the film's gap, in eV", "methods_and_checks": ["Single points, in VASP unless another code is named, on r²SCAN+rVV10 structures that the learned potential PET-MAD searched, at 0 K with static nuclei. One-shot HSE06 is HSE06's energy and levels on r²SCAN+rVV10's orbitals, without self-consistency. The crystals' ionisation energies in HSE06, one-shot or self-consistent, against 9 from photoemission on oxides and GaN: 7% off on average (our mark is 10%), and 3 are too large in size; the changes between them are 71% off (mark 50%), and 24 of 27 go the right way. This missed our marks. A search with twice the effort, from another seed, found a lower form, by over 0.02 J/m², in 3 of 34 films with an ending or moved ions that keep their phase. The largest gain was 0.09 J/m², or 8% of their mean surface energy. The records give the forms so found, but a film with no such start may have missed as much. With hydrogen on the faces, the levels depend on which of several nearly tied arrangements is lowest. In 33 of our first 94 watered films with several forms, those within 0.1 eV of each other differed by over 0.5 eV in the vacuum's step, and by up to 1.9 eV, or 30% of an ionisation energy. One-shot gaps are wider than self-consistent ones by 10% in TiO2, 32% in CeO2, and within 5% of them in our other compounds that had both."], "members": [{"member": "n = 1", "r²SCAN+rVV10": 4.3, "one-shot HSE06": 5.53}, {"member": "n = 2", "r²SCAN+rVV10": 4.39, "one-shot HSE06": 5.61}, {"member": "n = 3", "r²SCAN+rVV10": 4.49, "one-shot HSE06": 5.69}, {"member": "n = 4", "note": "Some of its molecules are on no cation, and its levels depend on how those are turned, so they aren't compared."}, {"member": "n = 5", "note": "Some of its molecules are on no cation, and its levels depend on how those are turned, so they aren't compared."}], "agreement": {"margin": 0.05, "one-shot HSE06 against r²SCAN+rVV10": {"on_each_member's_sign": {"agree": 3, "disagree": 0}, "on_each_pair's_order": {"agree": 3, "disagree": 0}, "mean_difference": 1.22, "mean_absolute_difference_as_percent_of_the_mean_size": 27.7, "mean_absolute_difference_in_changes_between_members_as_percent_of_their_mean_size": 15.8}}}, {"quantity": "the crystal's ionisation energy through the film's faces, as their mean, in eV", "methods_and_checks": ["Single points, in VASP unless another code is named, on r²SCAN+rVV10 structures that the learned potential PET-MAD searched, at 0 K with static nuclei. One-shot HSE06 is HSE06's energy and levels on r²SCAN+rVV10's orbitals, without self-consistency. The crystals' ionisation energies in HSE06, one-shot or self-consistent, against 9 from photoemission on oxides and GaN: 7% off on average (our mark is 10%), and 3 are too large in size; the changes between them are 71% off (mark 50%), and 24 of 27 go the right way. This missed our marks. A search with twice the effort, from another seed, found a lower form, by over 0.02 J/m², in 3 of 34 films with an ending or moved ions that keep their phase. The largest gain was 0.09 J/m², or 8% of their mean surface energy. The records give the forms so found, but a film with no such start may have missed as much. With hydrogen on the faces, the levels depend on which of several nearly tied arrangements is lowest. In 33 of our first 94 watered films with several forms, those within 0.1 eV of each other differed by over 0.5 eV in the vacuum's step, and by up to 1.9 eV, or 30% of an ionisation energy. One-shot gaps are wider than self-consistent ones by 10% in TiO2, 32% in CeO2, and within 5% of them in our other compounds that had both."], "members": [{"member": "n = 1", "r²SCAN+rVV10": 6.89, "one-shot HSE06": 7.62}, {"member": "n = 2", "r²SCAN+rVV10": 5.8, "one-shot HSE06": 6.54}, {"member": "n = 3", "r²SCAN+rVV10": 6.17, "one-shot HSE06": 6.9}, {"member": "n = 4", "note": "Some of its molecules are on no cation, and its levels depend on how those are turned, so they aren't compared."}, {"member": "n = 5", "note": "Some of its molecules are on no cation, and its levels depend on how those are turned, so they aren't compared."}], "agreement": {"margin": 0.05, "one-shot HSE06 against r²SCAN+rVV10": {"on_each_member's_sign": {"agree": 3, "disagree": 0}, "on_each_pair's_order": {"agree": 3, "disagree": 0}, "mean_difference": 0.733, "mean_absolute_difference_as_percent_of_the_mean_size": 11.7, "mean_absolute_difference_in_changes_between_members_as_percent_of_their_mean_size": 0.9}}}, {"quantity": "the energy of the change from the bare film, against free H2O at 0 K, in eV for each (H2O taken up)", "methods_and_checks": ["Single points, in VASP unless another code is named, on r²SCAN+rVV10 structures that the learned potential PET-MAD searched, at 0 K with static nuclei. One-shot HSE06 is HSE06's energy and levels on r²SCAN+rVV10's orbitals, without self-consistency. r²SCAN+rVV10's adsorption energies of water, with no vibrations, against 10 heats measured on oxides' powders: 39% off on average (our mark is 25%), and 10 are too large in size; the changes between them are 59% off (mark 50%), and 26 of 33 go the right way. This missed our marks. r²SCAN+rVV10's adsorption energies of water and ammonia, with no vibrations, against 6 from thermal desorption off single faces of TiO2 and MgO: 24% off on average (our mark is 25%), and 5 are too large in size; the changes between them are 40% off (mark 50%), and 6 of 6 go the right way. This met our marks. r²SCAN+rVV10's surface energies with water, against 7 measured on powders: 62% off on average (our mark is 25%), and 0 are too large in size; the changes between them are 92% off (mark 50%), and 13 of 17 go the right way. This missed our marks. A search with twice the effort, from another seed, found a lower form, by over 0.02 J/m², in 3 of 34 films with an ending or moved ions that keep their phase. The largest gain was 0.09 J/m², or 8% of their mean surface energy. The records give the forms so found, but a film with no such start may have missed as much."], "members": [{"member": "n = 1", "r²SCAN+rVV10": -2.027, "r²SCAN": -1.893, "PBEsol": -1.815, "LDA": -2.182, "one-shot HSE06": -1.749}, {"member": "n = 2", "r²SCAN+rVV10": -1.797, "r²SCAN": -1.666, "PBEsol": -1.587, "LDA": -1.911, "one-shot HSE06": -1.511}, {"member": "n = 3", "r²SCAN+rVV10": -1.653, "r²SCAN": -1.505, "PBEsol": -1.44, "LDA": -1.817, "one-shot HSE06": -1.313}, {"member": "n = 4", "note": "Some of its molecules are on no cation, and its levels depend on how those are turned, so they aren't compared.", "r²SCAN+rVV10": -1.461, "r²SCAN": -1.317, "PBEsol": -1.284, "LDA": -1.651, "one-shot HSE06": -1.135}, {"member": "n = 5", "note": "Some of its molecules are on no cation, and its levels depend on how those are turned, so they aren't compared.", "r²SCAN+rVV10": -1.293, "r²SCAN": -1.159, "PBEsol": -1.144, "LDA": -1.493, "one-shot HSE06": -0.994}], "agreement": {"margin": 0.03, "all methods": {"on_each_member's_sign": {"agree": 5, "disagree": 0}, "on_each_pair's_order": {"agree": 10, "disagree": 0}}, "r²SCAN against r²SCAN+rVV10": {"on_each_member's_sign": {"agree": 5, "disagree": 0}, "on_each_pair's_order": {"agree": 10, "disagree": 0}, "mean_difference": 0.138, "mean_absolute_difference_as_percent_of_the_mean_size": 8.4, "mean_absolute_difference_in_changes_between_members_as_percent_of_their_mean_size": 2.4}, "PBEsol against r²SCAN+rVV10": {"on_each_member's_sign": {"agree": 5, "disagree": 0}, "on_each_pair's_order": {"agree": 10, "disagree": 0}, "mean_difference": 0.192, "mean_absolute_difference_as_percent_of_the_mean_size": 11.7, "mean_absolute_difference_in_changes_between_members_as_percent_of_their_mean_size": 9.0}, "LDA against r²SCAN+rVV10": {"on_each_member's_sign": {"agree": 5, "disagree": 0}, "on_each_pair's_order": {"agree": 10, "disagree": 0}, "mean_difference": -0.165, "mean_absolute_difference_as_percent_of_the_mean_size": 10.0, "mean_absolute_difference_in_changes_between_members_as_percent_of_their_mean_size": 11.5}, "one-shot HSE06 against r²SCAN+rVV10": {"on_each_member's_sign": {"agree": 5, "disagree": 0}, "on_each_pair's_order": {"agree": 10, "disagree": 0}, "mean_difference": 0.306, "mean_absolute_difference_as_percent_of_the_mean_size": 18.6, "mean_absolute_difference_in_changes_between_members_as_percent_of_their_mean_size": 9.1}}}, {"quantity": "the mean surface stress, in N/m", "methods_and_checks": ["Single points, in VASP unless another code is named, on r²SCAN+rVV10 structures that the learned potential PET-MAD searched, at 0 K with static nuclei. One-shot HSE06 is HSE06's energy and levels on r²SCAN+rVV10's orbitals, without self-consistency. It hasn't been checked against measurements. A search with twice the effort, from another seed, found a lower form, by over 0.02 J/m², in 3 of 34 films with an ending or moved ions that keep their phase. The largest gain was 0.09 J/m², or 8% of their mean surface energy. The records give the forms so found, but a film with no such start may have missed as much."], "members": [{"member": "n = 1", "r²SCAN+rVV10": -0.79}, {"member": "n = 2", "r²SCAN+rVV10": 0.17}, {"member": "n = 3", "r²SCAN+rVV10": 0.54}, {"member": "n = 4", "note": "Some of its molecules are on no cation, and its levels depend on how those are turned, so they aren't compared.", "r²SCAN+rVV10": 0.27}, {"member": "n = 5", "note": "Some of its molecules are on no cation, and its levels depend on how those are turned, so they aren't compared.", "r²SCAN+rVV10": -0.14}]}]}